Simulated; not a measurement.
{"material": "amorphous SiO₂/largely crystalline HfO₂ with an oxide layer of Nd", "family": "dipole layers between amorphous silica and largely crystalline hafnia", "design": {"dopant": "Nd", "codopant": null, "share": 50}, "added_cations_1e14_per_cm2": {"Nd": 7.26}, "method": "Learned potentials made this structure. NEP89 quenched the two films, and PET-MAD relaxed them, and then, with every mass set to 25 u, melted the middle of the stack at 5000 K, held it at 3200 K for 4.5 ps, cooled it to 1400 K in 9 ps and then to 100 K, and relaxed it. r²SCAN in our DFT code at 500 eV (PAW, Γ point, dipole correction) then relaxed it for up to 12 steps, towards 0.12 eV/Å. Atoms tagged 0 stayed where the potentials put them, and those tagged 2 moved as one body. The undoped stacks' and crystalline oxides' values were calculated beforehand in our DFT code, with the same PAW files. A threshold shift is the vacuum step of a blank, which is the same stack with a layer of HfO₂, less this stack's. The learned potential is poor for open 4f shells, so it melted La in place of Nd, and only the DFT relaxation tells the two apart. There Nd is trivalent, with its 4f electrons held in the core, so their levels are left out of the gap.", "check_against_measurements": "This method missed its check: for six elements, differences between mean shifts were 0.32 V off, where 0.25 was allowed and predicting no change gives 0.44. That supports a large change's direction, and not its size. The other quantities are unchecked. No measured shift was compared for Nd.", "limits": "There is no silicon channel, gate metal or fixed charge, and the layer was put at the interface by hand. The potentials have no explicit long-range electrostatics. PET-MAD's energies favour large dipoles more than r²SCAN's do, so it probably exaggerates differences between layers. The slab's free faces can set its gap. The melt's height is fixed by an assumed volume for each oxide, which the added thickness mostly repeats.", "note": "This is one small glass. Its step scatters from glass to glass by 0.6 to 1.2 V, depending on the layer, so only the mean of many is a prediction. A state's shares are as our DFT code divides it among the atoms, and another division would give other shares.", "caution": "Some of these results are doubtful; see the notes after them.", "zero_of_the_shifts": "The blank only adds HfO₂ to HfO₂, which should shift nothing, yet its vacuum step lies 0.26 ± 0.05 V from that of the stack with no layer, for an unknown cause. So the zero of these shifts is unsure by about that much, and those from the blank were mostly more negative than the measured ones.", "threshold_shift_of_all_cells_V": {"mean": -0.508, "standard_error": 0.069, "cells": 127, "mean_from_the_stack_with_no_layer": -0.242}, "r2SCAN": {"vacuum_step_hafnia_less_silica_eV": -1.1, "slab_gap_eV": 4.169, "highest_filled_state_shares": {"O": 0.95, "Si": 0.01, "Hf": 0.02, "Nd": 0.03}, "lowest_empty_state_shares": {"O": 0.4, "Si": 0.0, "Hf": 0.6, "Nd": 0.0}, "threshold_shift_V": 0.045, "largest_force_left_eV_per_angstrom": 0.216, "dopants": {"Nd": {"effective_coordination_number": 5.2, "oxygen_bond_angstrom": 2.373, "share_of_its_oxygens_on_Si": 0.45, "share_of_its_oxygens_on_Hf": 0.64}}, "Si_O_Si_bridges": 40, "oxygens_on_one_Si": 16, "O_O_bonds": 0}, "structure_from_the_learned_potentials": {"cell_angstrom": [10.5, 10.5, 29.0], "elements": "O Si O O O Si Si Si Si O O Si O O Si O O Si O O O Si O O O O O Si Si Si O O O O O Si O Si O Si O O O Si Si O O O Si Si O O Si O Si O O O O O O Si O O Si O O O O O O Si Hf O O Hf O Hf O Hf O O Hf O Hf O O O O O Hf Hf Hf O O Hf O O O Hf O Hf O Hf O O O O Hf Hf Hf Hf O Hf O O O Hf O O O O O Hf O Hf O O O O Hf O O O O Hf O O O O O Hf O O O Nd O Nd O Nd O Nd O O O O O O O O Nd Nd Nd Nd", "tags": "00010110100001111010110111100011010001011100000110011110100001100101011122221121112222111111222122112222111122111222211221212211111221112122221111111111111111111111", "positions_angstrom": [[9.705, 2.914, 5.145], [5.353, 4.503, 6.555], [2.316, 9.972, 5.669], [3.906, 3.519, 11.513], [0.91, 6.389, 7.485], [8.548, 3.635, 13.225], [4.858, 9.823, 11.439], [0.956, 6.766, 5.886], [2.193, 8.642, 10.841], [6.154, 0.969, 7.751], [7.594, 1.298, 5.583], [10.492, 2.656, 8.295], [0.578, 3.699, 7.199], [7.842, 8.679, 9.985], [3.482, 1.98, 11.083], [1.77, 7.361, 9.934], [2.19, 9.996, 9.942], [9.18, 1.547, 5.921], [5.358, 10.007, 9.891], [6.654, 5.392, 6.176], [1.938, 1.879, 11.571], [4.451, 0.77, 16.338], [1.204, 1.643, 8.673], [1.107, 8.795, 12.003], [9.184, 6.457, 10.18], [6.778, 3.305, 10.226], [8.564, 2.523, 12.002], [7.882, 5.614, 7.181], [3.874, 9.891, 6.206], [2.011, 6.292, 8.671], [7.871, 0.838, 10.296], [6.539, 6.144, 9.982], [5.508, 2.968, 6.038], [4.582, 5.282, 13.314], [10.183, 0.298, 5.572], [0.75, 9.684, 6.135], [4.953, 0.424, 5.503], [7.922, 7.118, 9.493], [9.308, 1.839, 7.52], [3.284, 4.455, 12.727], [10.11, 10.28, 9.916], [4.305, 0.79, 11.95], [0.666, 5.363, 5.063], [6.073, 1.426, 6.185], [3.725, 6.947, 6.368], [9.153, 5.271, 6.337], [5.13, 4.514, 8.176], [1.788, 4.895, 9.409], [8.176, 2.434, 10.441], [10.303, 4.247, 5.878], [4.221, 5.457, 5.911], [9.59, 3.031, 9.68], [0.961, 0.076, 9.086], [9.019, 9.624, 12.176], [6.367, 4.607, 9.296], [3.804, 10.355, 7.77], [10.02, 7.455, 13.527], [2.442, 7.147, 5.432], [4.506, 8.368, 6.131], [0.769, 9.697, 7.768], [0.193, 8.203, 5.669], [8.695, 9.94, 10.593], [5.985, 9.335, 12.494], [7.91, 7.113, 7.832], [4.909, 0.551, 8.72], [2.045, 5.47, 12.476], [7.689, 4.542, 8.403], [4.114, 1.745, 9.557], [3.37, 6.848, 7.964], [3.713, 8.623, 11.446], [2.745, 3.483, 13.948], [10.346, 8.957, 13.042], [1.065, 6.661, 23.499], [1.057, 2.659, 21.931], [1.065, 5.184, 22.115], [4.563, 1.407, 23.511], [6.417, 1.29, 19.831], [0.847, 8.064, 19.834], [2.815, 5.51, 23.931], [2.939, 10.165, 18.487], [2.586, 5.221, 16.383], [4.511, 6.234, 18.537], [6.312, 4.07, 22.405], [6.315, 0.259, 23.937], [1.061, 1.404, 23.511], [8.061, 10.438, 22.116], [9.966, 7.217, 16.426], [1.142, 9.367, 18.269], [1.667, 6.442, 18.97], [1.257, 3.608, 18.236], [6.308, 5.045, 18.547], [4.788, 7.747, 19.848], [8.063, 6.66, 23.501], [4.56, 7.908, 21.923], [1.063, 10.439, 22.109], [6.408, 10.385, 18.325], [2.812, 2.701, 23.885], [8.058, 2.66, 21.925], [6.197, 3.821, 20.22], [8.247, 3.068, 16.344], [6.316, 7.95, 23.879], [8.062, 1.409, 23.509], [4.564, 10.435, 22.122], [2.813, 4.069, 22.409], [9.949, 1.366, 19.255], [7.685, 2.807, 14.361], [9.479, 4.565, 16.03], [2.728, 1.249, 19.695], [6.313, 9.322, 22.407], [9.812, 9.325, 22.395], [8.068, 7.666, 16.274], [4.597, 2.478, 19.75], [4.804, 1.85, 15.227], [4.564, 6.655, 23.506], [2.807, 7.953, 23.876], [9.805, 2.705, 23.887], [8.059, 7.91, 21.916], [1.019, 2.504, 19.837], [2.911, 3.812, 20.264], [9.814, 5.515, 23.929], [4.562, 5.184, 22.116], [8.248, 9.506, 15.389], [9.813, 7.956, 23.866], [2.837, 4.973, 18.341], [4.56, 2.656, 21.926], [2.812, 9.321, 22.401], [6.364, 9.136, 20.203], [4.545, 3.736, 18.171], [7.915, 9.013, 18.015], [9.742, 6.744, 19.889], [8.062, 7.806, 19.764], [9.814, 0.261, 23.927], [6.313, 5.509, 23.93], [9.86, 3.715, 20.334], [8.131, 3.764, 18.406], [8.252, 2.336, 19.763], [2.808, 0.258, 23.93], [6.441, 6.563, 20.104], [8.062, 5.188, 22.114], [1.065, 7.91, 21.912], [6.31, 2.701, 23.88], [9.811, 4.072, 22.41], [4.67, 1.153, 17.973], [7.748, 1.288, 17.52], [6.551, 4.326, 16.574], [6.412, 6.715, 12.822], [7.922, 5.015, 12.744], [9.883, 10.448, 16.878], [2.854, 8.844, 20.224], [6.878, 0.265, 14.219], [9.688, 9.178, 20.314], [1.044, 1.807, 13.761], [7.732, 6.479, 17.978], [2.925, 0.221, 16.463], [5.687, 10.194, 16.21], [6.805, 6.978, 14.938], [4.657, 9.089, 18.35], [9.887, 1.855, 15.793], [10.178, 3.839, 13.413], [0.262, 10.094, 14.116], [0.253, 5.119, 11.064], [10.012, 5.294, 18.198], [0.586, 5.784, 14.806], [4.564, 4.195, 15.476]]}, "structure_after_r2SCAN": {"cell_angstrom": [10.5, 10.5, 29.0], "elements": "O Si O O O Si Si Si Si O O Si O O Si O O Si O O O Si O O O O O Si Si Si O O O O O Si O Si O Si O O O Si Si O O O Si Si O O Si O Si O O O O O O Si O O Si O O O O O O Si Hf O O Hf O Hf O Hf O O Hf O Hf O O O O O Hf Hf Hf O O Hf O O O Hf O Hf O Hf O O O O Hf Hf Hf Hf O Hf O O O Hf O O O O O Hf O Hf O O O O Hf O O O O Hf O O O O O Hf O O O Nd O Nd O Nd O Nd O O O O O O O O Nd Nd Nd Nd", "tags": "00010110100001111010110111100011010001011100000110011110100001100101011122221121112222111111222122112222111122111222211221212211111221112122221111111111111111111111", "positions_angstrom": [[9.705, 2.914, 5.145], [5.353, 4.503, 6.555], [2.316, 9.972, 5.669], [4.099, 3.683, 11.372], [0.91, 6.389, 7.485], [8.744, 3.698, 13.009], [4.864, 9.92, 11.456], [0.956, 6.766, 5.886], [2.206, 8.639, 10.86], [6.154, 0.969, 7.751], [7.594, 1.298, 5.583], [10.492, 2.656, 8.295], [0.578, 3.699, 7.199], [7.887, 8.614, 10.08], [3.589, 2.14, 10.998], [1.827, 7.358, 9.928], [2.17, 10.01, 9.983], [9.18, 1.547, 5.921], [5.339, 10.012, 9.889], [6.654, 5.392, 6.176], [2.046, 2.136, 11.44], [5.021, 1.105, 15.954], [1.204, 1.643, 8.673], [1.031, 8.61, 11.955], [9.284, 6.425, 10.108], [6.769, 3.265, 10.177], [8.475, 2.444, 11.958], [7.882, 5.614, 7.181], [3.874, 9.891, 6.206], [2.011, 6.292, 8.671], [7.866, 0.808, 10.222], [6.598, 6.132, 9.995], [5.508, 2.968, 6.038], [4.863, 5.518, 13.089], [10.183, 0.298, 5.572], [0.75, 9.684, 6.135], [4.953, 0.424, 5.503], [7.992, 7.076, 9.486], [9.308, 1.839, 7.52], [3.536, 4.657, 12.59], [10.117, 10.268, 9.898], [4.34, 0.918, 11.89], [0.666, 5.363, 5.063], [6.073, 1.426, 6.185], [3.725, 6.947, 6.368], [9.153, 5.271, 6.337], [5.13, 4.514, 8.176], [1.831, 4.874, 9.369], [8.166, 2.41, 10.376], [10.303, 4.247, 5.878], [4.221, 5.457, 5.911], [9.592, 3.036, 9.677], [0.971, 0.078, 9.084], [9.057, 9.744, 12.189], [6.363, 4.599, 9.3], [3.804, 10.355, 7.77], [10.03, 7.797, 13.834], [2.442, 7.147, 5.432], [4.506, 8.368, 6.131], [0.769, 9.697, 7.768], [0.193, 8.203, 5.669], [8.711, 9.943, 10.576], [6.076, 9.471, 12.434], [7.91, 7.113, 7.832], [4.909, 0.551, 8.72], [2.253, 5.645, 12.374], [7.689, 4.542, 8.403], [4.166, 1.809, 9.482], [3.37, 6.848, 7.964], [3.699, 8.733, 11.528], [3.074, 3.722, 13.854], [10.449, 9.172, 13.056], [1.627, 7.058, 23.089], [1.618, 3.056, 21.521], [1.626, 5.582, 21.705], [5.124, 1.804, 23.102], [6.918, 1.676, 19.492], [1.396, 8.452, 19.424], [3.376, 5.908, 23.522], [3.482, 10.554, 18.094], [3.161, 5.637, 15.996], [5.049, 6.617, 18.172], [6.874, 4.468, 21.995], [6.876, 0.656, 23.528], [1.623, 1.801, 23.101], [8.622, 10.835, 21.707], [10.708, 7.511, 16.336], [1.68, 9.796, 17.882], [2.19, 6.809, 18.604], [1.778, 4.034, 17.834], [6.869, 5.466, 18.122], [5.341, 8.137, 19.449], [8.625, 7.057, 23.092], [5.121, 8.305, 21.514], [1.624, 10.836, 21.7], [6.952, 10.739, 17.981], [3.373, 3.098, 23.476], [8.62, 3.058, 21.516], [6.733, 4.229, 19.799], [8.835, 3.424, 16.098], [6.877, 8.348, 23.469], [8.624, 1.806, 23.1], [5.126, 10.833, 21.713], [3.374, 4.466, 22.0], [10.524, 1.754, 18.891], [8.07, 2.926, 14.284], [10.068, 4.921, 15.702], [3.279, 1.659, 19.276], [6.874, 9.719, 21.997], [10.374, 9.722, 21.986], [8.799, 7.972, 15.75], [5.154, 2.88, 19.335], [5.334, 2.17, 14.821], [5.125, 7.052, 23.097], [3.368, 8.35, 23.467], [10.367, 3.102, 23.478], [8.62, 8.307, 21.507], [1.578, 2.914, 19.433], [3.46, 4.223, 19.859], [10.376, 5.913, 23.519], [5.124, 5.581, 21.706], [8.818, 9.878, 15.094], [10.375, 8.353, 23.457], [3.371, 5.376, 17.958], [5.121, 3.054, 21.516], [3.373, 9.719, 21.992], [6.926, 9.523, 19.803], [5.058, 4.12, 17.727], [8.486, 9.399, 17.626], [10.294, 7.141, 19.581], [8.627, 8.182, 19.343], [10.376, 0.658, 23.517], [6.875, 5.906, 23.52], [10.422, 4.104, 19.938], [8.687, 4.18, 18.074], [8.783, 2.699, 19.377], [3.37, 0.656, 23.52], [7.004, 6.963, 19.692], [8.624, 5.585, 21.704], [1.627, 8.307, 21.503], [6.872, 3.099, 23.471], [10.373, 4.47, 22.001], [5.233, 1.541, 17.574], [8.348, 1.687, 17.347], [7.107, 4.695, 16.207], [6.69, 6.912, 12.667], [8.099, 5.075, 12.557], [10.312, 10.802, 16.769], [3.403, 9.236, 19.82], [7.349, 0.501, 13.85], [10.244, 9.588, 19.886], [1.372, 2.089, 13.68], [8.336, 6.86, 17.568], [3.506, 0.536, 16.068], [6.29, 10.573, 15.876], [7.271, 7.306, 14.698], [5.201, 9.476, 17.972], [10.464, 2.203, 15.617], [10.382, 3.844, 13.019], [0.638, 10.397, 13.827], [0.393, 5.144, 11.04], [10.535, 5.674, 17.925], [1.205, 6.098, 14.682], [5.073, 4.407, 15.202]]}, "notes_on_the_results": {"known_limit": "Where our DFT code holds a lanthanide's 4f shell in the core, it uses pslibrary's PAW files with an added f projector. That projector was set by agreement with VASP, so a repeat in VASP isn't wholly independent. "}, "run_times": ["melt and quench of 2 cells with the learned potential PET-MAD, 64 runs (164 atoms): 2,869 to 5,592 s each on 4 vCPUs (AMD EPYC, Intel Xeon).", "r²SCAN relaxation in our DFT code, 127 runs (164 atoms): 146 to 1,504 s each on 16 vCPUs (AMD EPYC, Intel Xeon).", "HSE06 single point in our DFT code, 4 runs (164 atoms): 504 to 680 s each on 16 vCPUs (AMD EPYC, Intel Xeon)."]}